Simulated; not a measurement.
{"material": "amorphous Ta₇₁Ge₅Te₂₄ oxide", "family": "optical oxide films and glasses", "design": {"base": "Ta", "second": "Te", "second_percent": 24, "third": "Ge", "third_percent": 5, "fourth": null, "fourth_percent": 0}, "nominal_atomic_percent": {"Ge": 1.49, "O": 70.19, "Ta": 21.16, "Te": 7.15}, "method": "One cell of this glass, which learned potentials quenched from the melt and DFT then relaxed. One cell's values scatter about the glass's. Springs kept the hot anions from pairing. So fast a quench leaves more disorder than a real glass has, and the composition may really crystallise or unmix. VASP then calculated the cells in r²SCAN+rVV10 at one k-point, without spin. A cell counts as relaxed if no force is over 0.15 eV/Å. A learned potential proposes how the ions follow a strain or a field, and directions in which it slides are pinned. That can leave one cell's modulus a fifth too high. The moduli are Voigt's averages, an upper bound. Neighbours are counted within 1.32 times the cation's usual distance to its three nearest anions, and their means are over the cations. The mean bond length averages each kind of bond's median. The formation energy is from the elements' crystals and molecules, whose runs had their own cutoff and k-meshes, with no correction. The electrons' responses are plain r²SCAN's. The spectrum is of independent electrons on a finer mesh, with the empty bands raised by HSE06's shift. Tauc's line is fitted where α is 30,000 to 200,000 per cm, and no gap is given where it ends well below the cells' lowest transitions. The index is at 633 nm, from ε∞ in a finite field, with that spectrum's dispersion.", "check_against_measurements": {"summary": "Against measurements on dense films and bulk glasses of oxides and oxynitrides, this method's mean error, and its root-mean-square error in a change, were: density 1% low and 5% (45 cases); Young's modulus 18% low and 21% (29 cases); index 1% high and 3% (34 cases); dielectric constant κ 3% low and 37% (76 cases); Tauc gap 13% low and 23% (31 cases, and 1 with no value). Over amorphous materials of all sorts, they were 1% high and 2% for 50 bond lengths, and 1% high and 13% for 53 coordination numbers. No formation energy or thermal conductivity was compared.", "properties": {"density": {"bar": "met", "least_change_taken_as_resolved": "12%"}, "Young's modulus": {"bar": "missed, with an error in a change of 21% (23% among films), against a bar of 11% and 64% for predicting no change", "least_change_taken_as_resolved": "26%"}, "refractive index": {"bar": "missed, with an error in a change of 4.1% among films, against a bar of 3.5% and 19% for predicting no change", "least_change_taken_as_resolved": "7%"}, "dielectric constant κ": {"bar": "missed, with an error in a change of 37% (45% among films), against a bar of 15% and 90% for predicting no change", "least_change_taken_as_resolved": "57%"}, "Tauc gap": {"bar": "missed, with an error in a change of 23%, against a bar of 9% and 39% for predicting no change", "least_change_taken_as_resolved": "26%"}, "mean bond length": {"bar": "missed, with an error in a change of 2.7% among films, against a bar of 2% and 22% for predicting no change", "least_change_taken_as_resolved": "4%"}, "mean coordination number": {"bar": "missed, with an error in a change of 13% (15% among films), against a bar of 10% and 69% for predicting no change", "least_change_taken_as_resolved": "17%"}}}, "atoms_in_the_cell": {"Ge": 2, "O": 68, "Ta": 20, "Te": 7}, "density_g_per_cm3": 6.915, "youngs_modulus_gpa": 73.095, "mean_coordination": 5.138, "mean_bond_length_angstrom": 1.933, "formation_energy_ev_per_atom": -2.527, "bulk_modulus_gpa": 48.791, "shear_modulus_gpa": 29.231, "failures": [], "structure_from_the_learned_potential": {"cubic_cell_side_angstrom": 11.168, "positions_angstrom": {"Ge": [[8.791, 5.995, 6.691], [4.047, 7.163, 1.037]], "O": [[3.613, 3.045, 4.315], [0.258, 4.383, 4.043], [2.572, 3.511, 10.609], [1.892, 10.798, 0.218], [0.524, 7.263, 3.64], [5.254, 4.433, 10.874], [9.908, 10.916, 1.301], [1.926, 5.254, 8.451], [10.931, 5.192, 10.063], [7.571, 5.394, 0.686], [4.105, 6.533, 9.007], [9.596, 2.676, 2.241], [5.34, 7.7, 11.165], [4.155, 8.169, 6.549], [4.914, 6.448, 2.403], [8.359, 7.463, 7.491], [2.481, 8.64, 8.538], [6.606, 7.771, 5.539], [2.469, 2.074, 1.668], [8.597, 3.331, 0.162], [0.447, 7.69, 0.466], [6.494, 8.742, 8.804], [1.266, 1.86, 4.277], [8.796, 9.402, 5.602], [4.766, 9.409, 4.06], [8.326, 10.391, 7.839], [9.072, 1.537, 7.189], [2.876, 2.444, 6.858], [3.533, 5.54, 6.316], [9.418, 8.855, 2.953], [7.926, 3.461, 8.743], [3.177, 8.651, 1.473], [11.034, 8.173, 8.785], [0.282, 3.278, 6.652], [10.063, 5.267, 7.609], [7.244, 4.101, 3.108], [7.492, 4.989, 6.199], [9.034, 3.307, 4.943], [11.008, 10.678, 7.804], [5.723, 10.825, 11.0], [5.343, 4.745, 4.638], [9.909, 5.639, 2.271], [8.886, 7.393, 10.44], [6.282, 10.385, 6.087], [6.918, 5.958, 9.422], [0.036, 9.372, 5.615], [7.662, 0.731, 1.224], [2.369, 0.62, 9.098], [2.702, 5.533, 3.506], [0.176, 1.786, 0.386], [3.068, 5.979, 0.258], [4.139, 0.621, 5.414], [3.883, 1.227, 10.852], [1.334, 7.391, 6.647], [0.684, 2.631, 9.235], [7.12, 10.308, 3.291], [7.564, 8.95, 0.612], [4.68, 0.723, 2.925], [2.192, 10.75, 3.042], [6.821, 1.632, 4.504], [4.359, 3.969, 8.278], [5.869, 2.967, 6.399], [4.715, 0.061, 8.295], [6.442, 2.282, 10.357], [10.23, 0.899, 5.085], [2.149, 10.471, 6.666], [9.043, 1.136, 9.966], [9.475, 6.656, 5.176]], "Ta": [[10.204, 8.209, 4.52], [0.341, 4.258, 8.408], [8.293, 10.021, 1.874], [2.842, 1.4, 3.301], [9.722, 10.95, 6.516], [1.85, 1.795, 10.663], [7.297, 9.019, 6.989], [3.026, 6.969, 7.522], [10.677, 7.068, 10.23], [3.723, 4.842, 9.855], [10.907, 2.74, 4.991], [9.523, 1.529, 0.635], [8.65, 4.344, 1.897], [6.969, 7.69, 10.252], [7.089, 4.273, 10.315], [4.18, 3.753, 6.316], [7.172, 3.508, 4.975], [3.32, 0.621, 7.09], [0.981, 9.092, 7.477], [5.789, 0.008, 4.392]], "Te": [[1.514, 9.626, 1.649], [5.761, 1.348, 0.718], [4.283, 4.593, 3.019], [0.77, 5.6, 2.708], [4.875, 7.714, 4.803], [3.919, 10.642, 9.994], [7.771, 1.524, 8.584]]}}, "structure_relaxed_by_dft": {"cubic_cell_side_angstrom": 11.132, "positions_angstrom": {"Ge": [[8.742, 5.968, 6.699], [4.022, 7.141, 1.053]], "O": [[3.592, 3.035, 4.292], [0.249, 4.408, 4.017], [2.548, 3.469, 10.586], [1.868, 10.76, 0.227], [0.536, 7.242, 3.618], [5.221, 4.41, 10.871], [9.886, 10.912, 1.362], [1.912, 5.259, 8.443], [10.901, 5.114, 10.075], [7.548, 5.439, 0.634], [4.105, 6.504, 9.002], [9.588, 2.741, 2.251], [5.322, 7.666, 0.01], [4.238, 8.145, 6.562], [4.9, 6.409, 2.41], [8.296, 7.44, 7.495], [2.501, 8.625, 8.521], [6.628, 7.774, 5.468], [2.477, 2.032, 1.65], [8.511, 3.32, 0.202], [0.463, 7.666, 0.449], [6.447, 8.735, 8.797], [1.256, 1.874, 4.239], [8.765, 9.36, 5.584], [4.728, 9.382, 4.065], [8.321, 10.347, 7.814], [9.054, 1.531, 7.17], [2.843, 2.425, 6.84], [3.534, 5.53, 6.295], [9.372, 8.791, 2.942], [7.936, 3.434, 8.716], [3.145, 8.631, 1.473], [11.017, 8.111, 8.724], [0.26, 3.298, 6.61], [10.031, 5.288, 7.636], [7.201, 4.16, 3.103], [7.424, 4.981, 6.211], [8.989, 3.326, 4.932], [11.002, 10.661, 7.784], [5.715, 10.809, 11.015], [5.301, 4.719, 4.629], [9.889, 5.689, 2.232], [8.873, 7.338, 10.371], [6.26, 10.388, 6.077], [6.86, 5.919, 9.341], [0.033, 9.361, 5.602], [7.625, 0.75, 1.246], [2.39, 0.571, 9.04], [2.684, 5.509, 3.499], [0.171, 1.799, 0.376], [3.028, 5.952, 0.28], [4.107, 0.642, 5.351], [3.882, 1.206, 10.792], [1.379, 7.387, 6.588], [0.694, 2.567, 9.169], [7.094, 10.26, 3.287], [7.56, 8.909, 0.586], [4.682, 0.704, 2.858], [2.163, 10.692, 3.04], [6.775, 1.657, 4.447], [4.336, 3.943, 8.269], [5.847, 2.94, 6.393], [4.747, 0.049, 8.279], [6.406, 2.264, 10.306], [10.188, 0.9, 5.034], [2.181, 10.421, 6.6], [9.023, 1.141, 9.952], [9.464, 6.606, 5.188]], "Ta": [[10.17, 8.169, 4.518], [0.339, 4.224, 8.391], [8.27, 9.979, 1.869], [2.835, 1.367, 3.291], [9.711, 10.907, 6.477], [1.84, 1.738, 10.611], [7.25, 8.998, 6.985], [3.051, 6.962, 7.508], [10.665, 7.006, 10.181], [3.686, 4.813, 9.847], [10.854, 2.753, 4.941], [9.483, 1.551, 0.671], [8.607, 4.401, 1.889], [6.954, 7.633, 10.218], [7.048, 4.249, 10.265], [4.156, 3.734, 6.302], [7.121, 3.514, 4.955], [3.329, 0.612, 7.078], [0.994, 9.073, 7.449], [5.762, 0.009, 4.373]], "Te": [[1.478, 9.589, 1.642], [5.735, 1.38, 0.733], [4.244, 4.556, 3.01], [0.774, 5.598, 2.674], [4.886, 7.693, 4.798], [3.971, 10.584, 9.963], [7.765, 1.507, 8.564]]}}, "run_times": ["melt and quench on the learned potential PET-MAD-S 1.6 (with VASP's single points, to correct its pressure), 6 runs (97 to 104 atoms): 4,640 to 14,236 s each on 4 vCPUs (Intel Xeon).", "r²SCAN+rVV10 relaxation in VASP, 6 runs (97 to 104 atoms): 920 to 3,133 s each on 16 vCPUs (AMD EPYC, Intel Xeon).", "r²SCAN response to a field in VASP, 4 runs (97 to 101 atoms): 2,239 to 4,932 s each on 16 vCPUs (AMD EPYC).", "r²SCAN+rVV10 force constants in VASP, 4 runs (97 to 101 atoms): 1,200 to 1,359 s each on 16 vCPUs (AMD EPYC, Intel Xeon).", "r²SCAN+rVV10 elastic constants in VASP, 6 runs (97 to 104 atoms): 1,432 to 3,602 s each on 16 vCPUs (AMD EPYC, Intel Xeon).", "HSE06 levels in VASP, 4 runs (97 to 101 atoms): 264 to 399 s each on 16 vCPUs (AMD EPYC).", "r²SCAN optical spectrum in VASP, 4 runs (97 to 101 atoms): 607 to 1,563 s each on 16 vCPUs (AMD EPYC).", "r²SCAN response to a field in VASP (again, by damped steps, as the Born charges had missed their sum rule), 2 runs (97 to 101 atoms): 4,685 to 6,623 s each on 16 vCPUs (AMD EPYC)."]}